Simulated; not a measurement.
{"formula": "AgGaS2", "space_group": "I-42d", "property": "quasiparticle band gap", "method": {"name": "G₀W₀ from r²SCAN with the DFT code's correction for the incomplete basis, without phonons or spin–orbit coupling, but for the values that name the coupling", "program": "The DFT code, with the basis correction from", "known_error": "In our tests on 29 compounds of Ag, G₀W₀ from r²SCAN with the basis correction and the self-energy's diagonal alone missed 16 measured band gaps by 0.2 eV on average (by 7% in the median) and by 0.4 at worst, and was too wide in 4 and too narrow in 12. It lay from 0.27 eV below to 0.70 eV above the 13 measured optical gaps, which excitons can lower, and differed from them by 9% in the median. Spin–orbit coupling was included in those tests."}, "notes": ["For the gap with spin–orbit coupling, each band edge is moved as the coupling moves it in r²SCAN.", "Excitons absorb light below this gap: by some tens of meV in a covalent semiconductor, by up to several tenths of an eV in an oxide, and by 1 to 4 eV where molecular ions or separate groups, such as NO₂⁻ or VO₄³⁻, hold them."], "values": {"band_gap_eV": 2.58, "gap_type": "direct", "valence_top_at": "Γ", "conduction_bottom_at": "Γ", "least_direct_gap_eV": 2.58, "numerical_error_eV": 0.25, "quasiparticle_weight_at_valence_top": 0.77, "quasiparticle_weight_at_conduction_bottom": 0.8, "gap_between_the_same_states_in_r²SCAN_eV": 1.57, "gap_between_the_same_states_with_bare_exchange_eV": 8.7, "band_gap_with_spin_orbit_eV": 2.57, "least_direct_gap_with_spin_orbit_eV": 2.57}, "measured": ["The measured band gap is 2.7 eV, at 77 K, by photoluminescence excitation, on a crystal, taken here to be of the form with space group I-42d (Tsuboi et al., Japanese Journal of Applied Physics, 1999).", "A measured gap includes the effects of vibrations and of spin–orbit coupling, which usually narrow it, and an optical one is lower again by the exciton's binding. Where the gap is indirect, a value that isn't said to be direct or indirect may be the lowest direct gap.", "Measured: band gap 2.73 eV.", "Measured: band gap 2.56 eV.", "Measured: band gap 2.75 eV (298 K).", "Measured: band gap 2.7 eV (300 K, thermal gap).", "Measured: band gap 2.64 eV (300 K, direct, absorption).", "Measured: band gap 2.75 eV (chalcopyrite)."], "structure": {"cell": {"a": 5.756, "c": 10.392}, "sites": [["Ag", "4a", 0, 0, 0], ["Ga", "4b", 0, 0, 0.5], ["S", "8d", 0.2893, 0.25, 0.125]], "relaxed_in": "r²SCAN", "starting_structure": "a calculated one from the Materials Project"}, "ground_state": {"method": "r²SCAN", "program": "dft", "energy_above_hull_meV_per_atom": 0, "band_gap_eV": 1.57, "magnetic_order": "none"}, "notes_on_the_results": {"notes": ["On 48 k-points, with the screening and the empty bands cut off at 100 eV, G₀W₀'s gap is an unconverged 2.22 eV between the final edge states. Extrapolating the mesh, from 24 and 48 points, changes that by +0.04 eV. The DFT code's own correction for the incomplete basis, taken from two further runs on that finer mesh, one without it and one with it and with the program's own choice of bands and screening cutoff, changes it by +0.32 eV. The numerical error is about ±0.25 eV, mostly from the basis. The basis's share of that error isn't measured for this crystal, but is taken as 40% of the correction, and at least 0.25 eV.", "The compact d levels of Ag converge very slowly with the basis in GW, so where they form a band edge, the gap rests on the DFT code's correction for that basis, and may be off by a few tenths of an eV.", "Spin–orbit coupling changes r²SCAN's gap by under 0.02 eV.", "As is usual, this G₀W₀ takes only the self-energy's diagonal, and linearises the quasiparticle equation. The weights Z are from the runs without the basis correction.", "The DFT code gives the quasiparticle levels and their correction for the basis, and our own scripts extrapolate them in k-points and interpolate them onto a denser mesh of k-points.", "The remaining notes are on the crystal's structure and ground state.", "The crystal's relaxation began in space group Cc with 8 atoms in the primitive cell, and ended within 0.03 Å of the higher symmetry of space group I-42d."]}, "run_times": {"this_property": ["G₀W₀@r²SCAN quasiparticle energies with their ground state (8 atoms, 24 k-points, 435 bands, 100 eV screening cutoff): 9.8 min on 4 vCPUs (Intel Xeon).", "G₀W₀@r²SCAN quasiparticle energies with their ground state (8 atoms, 48 k-points, 435 bands, 100 eV screening cutoff): 3.0 min on 16 vCPUs (AMD EPYC).", "r²SCAN single point with band energies, 2 runs (8 atoms, 60 k-points): 11 s (bands at 1 k-point) and 20 s (bands at 20 k-points) on 4 vCPUs (Intel Xeon).", "G₀W₀@r²SCAN quasiparticle energies without the basis correction, with their ground state (8 atoms, 48 k-points, 435 bands, 100 eV screening cutoff): 52 s on 4 vCPUs (Intel Xeon).", "G₀W₀@r²SCAN quasiparticle energies with the basis correction, with their ground state (8 atoms, 48 k-points, 269 bands, 100 eV screening cutoff): 47 s on 4 vCPUs (Intel Xeon).", "r²SCAN+SOC single point with band energies (8 atoms, 60 k-points, with a search for the band edges): 63 s on 16 vCPUs (AMD EPYC).", "Together these used 1.9 vCPU-hours."]}}